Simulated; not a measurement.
{"formula": "Ca2Zn5Ga", "space_group": "Cmcm", "property": "relaxed structure and formation energy", "method": {"name": "r²SCAN", "program": "dft", "known_error": "On alloys and other crystals with few anions or none in our tests, it missed measured formation enthalpies by 0.05 eV per atom and volumes by 1.5% on average. Its competing phases and elements may have used any of our builds. Put on one zero, their energies agreed within 0.13 meV per atom in nine of ten, but about one magnetic run in fifty ended in another state."}, "notes": ["A learned potential took the relaxation's first steps, and DFT finished it. No distortion of lower symmetry was looked for, except any that an order of spins or orbitals brings, so the crystal may be unstable against one.", "The hull is built from a list of measured and predicted phases of these elements, in the same method. Most of those were relaxed by a learned potential and then loosely by DFT, which in a few left the potential's cell as it was.", "The states at the Fermi level are averaged over about 0.1 eV.", "A label such as Ca1 counts that element's sites, in the structure's order.", "The formation energy is relative to fcc Ca, hcp Zn and α-Ga.", "Our list of phases has no other structure of this formula, so none was compared."], "values": {"formation_energy_eV_per_atom": -0.321, "energy_above_hull_meV_per_atom": 34, "cohesive_energy_eV_per_atom": 2.12, "band_gap_eV": 0.0, "states_at_fermi_level_per_eV_per_atom": 0.48, "unenhanced_sommerfeld_coefficient_mJ_per_K2_per_mol_of_atoms": 1.14, "density_g_per_cm3": 5.09, "volume_Å3_per_atom": 19.45, "magnetic_order": "none", "dimensions_of_bonding": 3, "is_polar": false, "nearest_neighbours_Å": {"Zn–Ga": 2.52, "Zn–Zn": 2.52, "Ca–Zn": 3.1}, "neighbours": {"Ca1": "10 Zn (2 at 3.10, 4 at 3.27 and 4 at 3.51 Å) and 4 Ga at 3.26 Å", "Ca2": "13 Zn at 3.11 to 3.35 Å and 2 Ga at 3.15 Å", "Zn1": "1 Ga at 2.52 Å, 6 Zn (2 at 2.55 and 4 at 2.86 Å) and 5 Ca (1 at 3.16 and 4 at 3.51 Å)", "Zn2": "6 Zn (3 at 2.52, 1 at 2.71 and 2 at 2.86 Å) and 4 Ca (1 at 3.10, 2 at 3.11 and 1 at 3.22 Å)", "Zn3": "4 Zn (2 at 2.52, 1 at 2.55 and 1 at 2.71 Å), 1 Ga at 2.54 Å and 5 Ca (2 at 3.11, 2 at 3.27 and 1 at 3.35 Å)", "Ga": "3 Zn (1 at 2.52 and 2 at 2.54 Å) and 6 Ca (2 at 3.15 and 4 at 3.26 Å)"}, "shortest_distances_of_other_pairs_Å": {"Ca–Ca": 3.9}, "lowest_mixture_of_other_formulas": [{"formula": "CaZn5", "space_group": "P6/mmm", "share_of_atoms": 0.5, "formation_energy_eV_per_atom": -0.263, "structure_is_from": "the Materials Project"}, {"formula": "CaZnGa", "space_group": "Imm2", "share_of_atoms": 0.25, "formation_energy_eV_per_atom": -0.49, "structure_is_from": "our own calculations"}, {"formula": "Ca2Zn3Ga", "space_group": "Cm", "share_of_atoms": 0.25, "formation_energy_eV_per_atom": -0.406, "structure_is_from": "the Materials Project"}], "energy_above_that_mixture_meV_per_atom": 34}, "structure": {"cell": {"a": 4.377, "b": 15.91, "c": 8.939}, "sites": [["Ca", "4a", 0, 0, 0], ["Ca", "4c", 0, 0.2011, 0.25], ["Zn", "4c", 0, 0.4, 0.25], ["Zn", "8f", 0, 0.1849, 0.6088], ["Zn", "8f", 0, 0.3478, 0.5192], ["Ga", "4c", 0, 0.5587, 0.25]], "relaxed_in": "r²SCAN", "before_relaxation": {"source": "a calculated one from the Alexandria database", "space_group": "Cmcm", "cell": {"a": 4.416, "b": 16.142, "c": 9.039}, "sites": [["Ca", "4a", 0, 0, 0], ["Ca", "4c", 0, 0.1998, 0.25], ["Zn", "4c", 0, 0.3991, 0.25], ["Zn", "8f", 0, 0.1869, 0.6083], ["Zn", "8f", 0, 0.3496, 0.5207], ["Ga", "4c", 0, 0.5563, 0.25]]}}, "notes_on_the_results": {"notes": ["The relaxed crystal is itself among the listed phases, one from Alexandria.", "No lower state came from starting with parallel spins."]}, "run_times": {"relaxation_and_ground_state": ["The learned potential PET-MAD, first guess at the structure, which DFT may not use (16 atoms): 12 s on 4 vCPUs (Intel Xeon).", "r²SCAN single point, 2 runs (16 atoms): 31 s (120 k-points, light settings) and 67 s (48 k-points, spin-polarised) on 4 vCPUs (Intel Xeon).", "r²SCAN single point, 3 runs (16 atoms): from 15 s to 29 s (both of those: 120 k-points, spin-polarised, light settings) on 16 vCPUs (Intel Xeon), summing to 62 s.", "r²SCAN relaxation (16 atoms, 144 k-points, 6 steps): 21 s on 16 vCPUs (Intel Xeon).", "r²SCAN single point with band energies (16 atoms, 160 k-points, bands at 166 k-points): 39 s on 16 vCPUs (Intel Xeon).", "Together these used 40 vCPU-minutes."]}}